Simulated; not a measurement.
{"material": "amorphous Si₇₀Sr₂₁Al₉ oxynitride with 51% N", "family": "silicate glasses and oxynitrides", "design": {"base": "Si", "second": "Al", "second_percent": 9, "third": "Sr", "third_percent": 21, "fourth": null, "fourth_percent": 0, "nitrogen": 51}, "nominal_atomic_percent": {"Al": 3.77, "N": 29.67, "O": 28.5, "Si": 29.28, "Sr": 8.79}, "method": "The learned potential PET-MAD-S 1.6 cooled 6 melts of about 100 atoms (starting temperature 3700 to 4300 K) at 82 to 94 K/ps, with its pressure corrected to DFT's, to 45% of their starting temperature, and then to 300 K in a few ps. r²SCAN+rVV10 then relaxed each glass's atoms and volume at 0 K. Springs kept the hot anions from pairing. So fast a quench leaves more disorder than a real glass has, and the composition may really crystallise or unmix. VASP then calculated the cells in r²SCAN+rVV10 at one k-point, without spin. A cell counts as relaxed if no force is over 0.15 eV/Å. A learned potential proposes how the ions follow a strain or a field, and directions in which it slides are pinned. That can leave one cell's modulus a fifth too high. The moduli are Voigt's averages, an upper bound. Neighbours are counted within 1.32 times the cation's usual distance to its three nearest anions, and their means are over the cations. The mean bond length averages each kind of bond's median. The formation energy is from the elements' crystals and molecules, whose runs had their own cutoff and k-meshes, with no correction. The electrons' responses are plain r²SCAN's. The spectrum is of independent electrons on a finer mesh, with the empty bands raised by HSE06's shift. Tauc's line is fitted where α is 30,000 to 200,000 per cm, and no gap is given where it ends well below the cells' lowest transitions. The index is at 633 nm, from ε∞ in a finite field, with that spectrum's dispersion.", "check_against_measurements": {"summary": "Against measurements on dense films and bulk glasses of oxides and oxynitrides, this method's mean error, and its root-mean-square error in a change, were: density 1% low and 5% (45 cases); Young's modulus 18% low and 21% (29 cases); index 1% high and 3% (34 cases); dielectric constant κ 3% low and 37% (76 cases); Tauc gap 13% low and 23% (31 cases, and 1 with no value). Over amorphous materials of all sorts, they were 1% high and 2% for 50 bond lengths, and 1% high and 13% for 53 coordination numbers. No formation energy or thermal conductivity was compared.", "properties": {"density": {"bar": "met", "least_change_taken_as_resolved": "12%"}, "Young's modulus": {"bar": "missed, with an error in a change of 21% (23% among films), against a bar of 11% and 64% for predicting no change", "least_change_taken_as_resolved": "26%"}, "refractive index": {"bar": "missed, with an error in a change of 4.1% among films, against a bar of 3.5% and 19% for predicting no change", "least_change_taken_as_resolved": "7%"}, "dielectric constant κ": {"bar": "missed, with an error in a change of 37% (45% among films), against a bar of 15% and 90% for predicting no change", "least_change_taken_as_resolved": "45%"}, "Tauc gap": {"bar": "missed, with an error in a change of 23%, against a bar of 9% and 39% for predicting no change", "least_change_taken_as_resolved": "26%"}, "mean bond length": {"bar": "missed, with an error in a change of 2.7% among films, against a bar of 2% and 22% for predicting no change", "least_change_taken_as_resolved": "4%"}, "mean coordination number": {"bar": "missed, with an error in a change of 13% (15% among films), against a bar of 10% and 69% for predicting no change", "least_change_taken_as_resolved": "17%"}}}, "density_g_per_cm3": {"mean": 3.227, "standard_error": 0.033, "cells": 6}, "youngs_modulus_gpa": {"mean": 118.867, "standard_error": 4.998, "cells": 6}, "refractive_index": {"mean": 1.801, "standard_error": 0.011, "cells": 4}, "static_dielectric_constant": {"mean": 9.809, "standard_error": 0.938, "cells": 4}, "tauc_gap_ev": {"mean": 4.723, "standard_error": 0.087, "cells": 4}, "mean_coordination": {"mean": 4.627, "standard_error": 0.043, "cells": 6}, "mean_bond_length_angstrom": {"mean": 2.024, "standard_error": 0.012, "cells": 6}, "formation_energy_ev_per_atom": {"mean": -2.072, "standard_error": 0.005, "cells": 6}, "reuss_lower_bound_on_youngs_modulus_gpa": 110.958, "neighbours": {"Al": {"N": {"number": 2.348, "median_distance_angstrom": 1.869}, "O": {"number": 1.739, "median_distance_angstrom": 1.786}}, "N": {"Al": {"number": 0.302, "median_distance_angstrom": 1.869}, "Si": {"number": 2.369, "median_distance_angstrom": 1.723}, "Sr": {"number": 0.894, "median_distance_angstrom": 2.759}}, "O": {"Al": {"number": 0.234, "median_distance_angstrom": 1.786}, "Si": {"number": 1.632, "median_distance_angstrom": 1.651}, "Sr": {"number": 1.222, "median_distance_angstrom": 2.655}}, "Si": {"N": {"number": 2.409, "median_distance_angstrom": 1.723}, "O": {"number": 1.585, "median_distance_angstrom": 1.651}}, "Sr": {"N": {"number": 3.019, "median_distance_angstrom": 2.759}, "O": {"number": 3.943, "median_distance_angstrom": 2.655}}}, "spectrum": {"note": "Near and below the gap it includes the defect states that so fast a quench leaves.", "photon_energy_ev": [3.7, 4.2, 4.7, 5.2, 5.7, 6.2, 6.7, 7.2, 7.7], "epsilon_2": [0.0, 0.011, 0.04, 0.142, 0.333, 0.664, 1.09, 1.601, 2.008]}, "notes_on_the_results": {"remarks": ["HSE06's highest filled and lowest empty levels at Γ, which may be a defect's, lie 4.01, 4.10, 4.37, 3.45 eV apart in the cells. It puts the six levels on each side of the gap 0.93 eV further apart, on average, than r²SCAN does.", "Tauc's line is fitted to the cells' mean r²SCAN spectrum of independent electrons, raised by that much, where α is 30,000 to 200,000 cm⁻¹. α first reaches 10,000 cm⁻¹ at 5.05 eV and 100,000 cm⁻¹ at 6.25 eV.", "The cells' own indices are 1.819, 1.778, 1.786, 1.821, and those cells' mean density is 3.193 g/cm³."]}, "run_times": ["melt and quench on the learned potential PET-MAD-S 1.6 (with VASP's single points, to correct its pressure), 6 runs (98 to 103 atoms): 5,888 to 8,820 s each on 4 vCPUs (AMD EPYC).", "r²SCAN+rVV10 relaxation in VASP, 6 runs (98 to 103 atoms): 323 to 2,345 s each on 16 vCPUs (AMD EPYC, Intel Xeon).", "r²SCAN response to a field in VASP, 4 runs (98 to 103 atoms): 818 to 1,138 s each on 16 vCPUs (AMD EPYC, Intel Xeon).", "r²SCAN+rVV10 force constants in VASP, 4 runs (98 to 103 atoms): 379 to 548 s each on 16 vCPUs (AMD EPYC).", "r²SCAN+rVV10 elastic constants in VASP, 6 runs (98 to 103 atoms): 486 to 1,141 s each on 16 vCPUs (AMD EPYC, Intel Xeon).", "HSE06 levels in VASP, 4 runs (98 to 103 atoms): 140 to 208 s each on 16 vCPUs (AMD EPYC, Intel Xeon).", "r²SCAN optical spectrum in VASP, 4 runs (98 to 103 atoms): 538 to 846 s each on 16 vCPUs (AMD EPYC, Intel Xeon)."]}